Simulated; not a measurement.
{"material": "amorphous Ge₄₉Se₅₁", "family": "infrared chalcogenide glasses", "design": {"base": "Se", "second": "Ge", "second_percent": 49, "third": null, "third_percent": 0, "fourth": null, "fourth_percent": 0}, "nominal_atomic_percent": {"Ge": 49.0, "Se": 51.0}, "method": "One cell of this glass, which learned potentials quenched from the melt and DFT then relaxed. One cell's values scatter about the glass's. The melts were cooled under a load, which was chosen to bring six trial glasses near their measured densities. So fast a quench leaves more disorder than a real glass has, and the composition may really crystallise or unmix. VASP then calculated the cells in r²SCAN+rVV10 at one k-point, without spin. A learned potential proposes how the ions follow a strain or a field, and directions in which it slides are pinned. That can leave one cell's modulus a fifth too high. The moduli are Voigt's averages, an upper bound. Neighbours are counted within 0.4 Å of the sum of their covalent radii but not across four-membered rings, and their means are over the atoms. The mean bond length averages each kind of bond's median. The formation energy is from the elements' crystals and molecules, with no correction. The electrons' responses are plain r²SCAN's. The spectrum is of independent electrons on a finer mesh, with the empty bands raised by HSE06's shift. Tauc's line is fitted where α is 100,000 to 400,000 per cm. The index is at 1550 nm, from that spectrum alone. The index leaves out the defects' absorption, below the Tauc gap or under 0.25 eV in r²SCAN. A nearly gapless cell's index can be a fifth from the others'.", "check_against_measurements": {"summary": "Against measurements on chalcogenide films and glasses, this method's mean error, and its root-mean-square error in a change, were: density 3% low and 4% (32 cases, and 1 with no value); Young's modulus 14% low and 20% (32 cases); index 7% high and 11% (18 cases); dielectric constant κ 4% high and 24% (8 cases, and 2 with no value); Tauc gap 22% low and 29% (27 cases). Over amorphous materials of all sorts, they were 1% high and 2% for 50 bond lengths, and 1% high and 13% for 53 coordination numbers. Between like materials the Tauc gap did no better than predicting no change. There were too few cases to judge dielectric constant κ. No formation energy or thermal conductivity was compared.", "properties": {"density": {"bar": "met", "least_change_taken_as_resolved": "10%"}, "Young's modulus": {"bar": "missed, with an error in a change of 20%, against a bar of 13% and 44% for predicting no change", "least_change_taken_as_resolved": "22%"}, "refractive index": {"bar": "missed, with an error in a change of 11%, against a bar of 3.5% and 22% for predicting no change", "least_change_taken_as_resolved": "13%"}, "mean bond length": {"bar": "missed, with an error in a change of 2.7% among films, against a bar of 2% and 22% for predicting no change", "least_change_taken_as_resolved": "4%"}, "mean coordination number": {"bar": "missed, with an error in a change of 13% (15% among films), against a bar of 10% and 69% for predicting no change", "least_change_taken_as_resolved": "17%"}}, "failed": {"Tauc gap, between like materials": "an error in a change of 29%, against a bar of 9% and 24% for predicting no change"}}, "atoms_in_the_cell": {"Ge": 49, "Se": 51}, "density_g_per_cm3": 4.741, "youngs_modulus_gpa": 26.618, "mean_coordination": 2.98, "mean_bond_length_angstrom": 2.508, "formation_energy_ev_per_atom": -0.125, "static_dielectric_constant": 20.281, "refractive_index": 3.347, "tauc_gap_ev": 1.038, "bulk_modulus_gpa": 22.012, "shear_modulus_gpa": 10.25, "electronic_dielectric_constant": 10.294, "hse06_gap_between_levels_at_gamma_ev": 1.292, "failures": [], "structure_from_the_learned_potential": {"cubic_cell_side_angstrom": 13.874, "positions_angstrom": {"Ge": [[11.784, 11.632, 0.747], [1.693, 7.542, 1.874], [4.422, 12.057, 4.81], [11.833, 4.304, 10.479], [2.774, 4.946, 4.743], [7.258, 11.122, 7.173], [11.501, 3.315, 7.14], [7.258, 10.703, 2.056], [6.341, 7.619, 10.932], [5.405, 3.411, 3.163], [6.86, 2.452, 8.318], [3.739, 0.26, 2.381], [3.377, 1.424, 11.871], [9.504, 7.404, 0.988], [12.369, 0.055, 5.742], [12.927, 4.776, 1.626], [8.485, 9.256, 5.921], [13.841, 4.348, 7.587], [11.168, 1.325, 0.983], [7.053, 9.915, 11.822], [12.662, 9.027, 3.63], [6.301, 3.728, 11.129], [10.295, 8.663, 4.179], [13.434, 1.156, 11.779], [7.243, 6.806, 7.64], [6.152, 12.255, 10.992], [13.095, 12.851, 9.047], [4.233, 8.924, 13.754], [5.141, 10.137, 7.986], [13.01, 10.473, 6.63], [1.788, 11.882, 12.291], [8.294, 4.627, 8.488], [8.15, 3.495, 0.569], [7.972, 5.586, 10.928], [6.7, 1.419, 0.037], [9.331, 5.26, 13.096], [5.285, 1.118, 6.389], [8.388, 5.194, 4.529], [0.179, 6.927, 7.571], [9.838, 11.815, 13.116], [10.304, 11.344, 9.841], [3.864, 5.318, 0.713], [3.068, 1.964, 9.282], [13.499, 13.297, 3.55], [12.785, 9.441, 1.242], [1.15, 0.733, 1.211], [1.16, 9.877, 10.224], [13.29, 7.332, 11.453], [0.42, 7.261, 3.979]], "Se": [[6.24, 1.238, 2.616], [10.591, 2.667, 9.255], [6.978, 7.322, 5.262], [11.134, 11.939, 6.601], [11.386, 6.544, 9.983], [4.887, 3.078, 13.051], [10.015, 5.262, 6.793], [0.183, 10.802, 4.476], [13.672, 5.02, 4.041], [7.441, 1.725, 10.623], [9.667, 9.849, 2.153], [4.267, 10.894, 10.03], [6.732, 8.966, 0.205], [11.328, 3.825, 12.731], [5.276, 4.165, 5.366], [5.195, 7.708, 8.616], [10.338, 13.315, 11.4], [1.416, 2.35, 13.066], [6.704, 5.002, 1.919], [1.193, 13.603, 10.48], [3.797, 13.236, 13.086], [1.22, 5.74, 0.39], [13.728, 0.8, 7.518], [0.885, 11.222, 8.023], [3.127, 0.18, 4.904], [3.15, 3.459, 2.461], [13.593, 13.034, 13.593], [13.22, 2.166, 2.197], [6.611, 12.832, 5.539], [10.704, 1.773, 5.506], [1.218, 9.601, 0.741], [7.967, 12.358, 9.081], [11.845, 7.543, 0.181], [12.135, 8.323, 7.094], [11.19, 12.967, 2.652], [1.79, 7.563, 5.917], [8.888, 8.481, 8.191], [9.481, 9.73, 11.891], [1.416, 7.451, 9.522], [10.258, 6.364, 3.277], [4.344, 7.004, 12.128], [4.904, 3.867, 9.151], [1.97, 3.488, 6.652], [0.243, 3.83, 9.947], [3.734, 10.147, 6.043], [4.247, 11.662, 2.507], [4.046, 7.6, 2.117], [9.767, 2.905, 2.257], [12.783, 9.754, 11.085], [7.951, 12.5, 0.489], [4.33, 0.1, 8.384]]}}, "structure_relaxed_by_dft": {"cubic_cell_side_angstrom": 13.851, "positions_angstrom": {"Ge": [[11.745, 11.611, 0.746], [1.617, 7.561, 1.909], [4.54, 11.99, 4.791], [11.771, 4.28, 10.506], [2.797, 4.991, 4.853], [7.67, 11.172, 7.184], [11.502, 3.354, 7.157], [7.204, 10.934, 1.981], [6.353, 7.6, 10.927], [5.398, 3.423, 3.22], [6.633, 1.855, 8.568], [3.798, 0.32, 2.434], [3.342, 1.482, 11.87], [9.321, 7.282, 0.894], [12.426, 0.056, 5.733], [12.882, 4.713, 1.687], [8.112, 9.123, 5.619], [13.787, 4.413, 7.656], [11.217, 1.307, 0.887], [6.997, 9.948, 11.727], [12.496, 8.965, 3.644], [6.242, 3.744, 11.207], [10.09, 8.653, 4.131], [13.333, 0.985, 11.803], [7.253, 6.676, 7.571], [6.115, 12.295, 11.04], [13.141, 12.797, 9.024], [4.159, 9.018, 13.71], [5.447, 10.155, 7.909], [13.014, 10.464, 6.617], [1.837, 11.8, 12.285], [8.139, 4.441, 8.389], [8.068, 3.414, 0.552], [7.95, 5.533, 10.853], [6.539, 1.391, 0.073], [9.228, 5.218, 13.08], [5.488, 1.111, 6.032], [8.628, 4.918, 4.55], [0.15, 6.963, 7.588], [9.88, 11.854, 13.023], [10.215, 11.36, 9.751], [3.855, 5.395, 0.786], [3.045, 2.012, 9.257], [13.495, 13.229, 3.514], [12.591, 9.355, 1.236], [1.221, 0.8, 1.192], [1.208, 9.85, 10.203], [13.241, 7.311, 11.444], [0.319, 7.232, 4.004]], "Se": [[6.296, 1.259, 2.77], [10.61, 2.599, 9.254], [7.002, 6.858, 5.149], [11.138, 11.956, 6.58], [11.31, 6.519, 9.973], [4.749, 3.192, 13.078], [10.061, 5.29, 6.812], [0.126, 10.761, 4.387], [13.677, 4.949, 4.103], [7.318, 1.619, 11.003], [9.545, 9.986, 2.186], [4.337, 10.963, 9.842], [6.645, 9.117, 0.173], [11.294, 3.844, 12.767], [5.147, 3.945, 5.507], [5.27, 7.712, 8.577], [10.578, 13.318, 11.344], [1.337, 2.37, 13.022], [6.736, 4.983, 1.968], [1.244, 13.532, 10.478], [3.716, 13.265, 13.145], [1.207, 5.71, 0.443], [0.01, 0.75, 7.47], [0.97, 11.156, 7.986], [3.272, 0.195, 5.036], [3.128, 3.563, 2.522], [13.638, 12.957, 13.636], [13.208, 2.183, 2.204], [6.756, 12.694, 5.335], [10.822, 1.848, 5.452], [1.042, 9.525, 0.67], [7.921, 12.573, 9.193], [11.646, 7.522, 0.056], [12.075, 8.366, 7.187], [11.161, 13.009, 2.623], [1.709, 7.661, 5.896], [8.809, 8.49, 7.927], [9.458, 9.786, 11.812], [1.476, 7.44, 9.511], [10.239, 6.349, 3.208], [4.306, 7.069, 12.08], [4.921, 3.842, 9.185], [1.978, 3.577, 6.775], [0.228, 3.896, 10.016], [3.92, 10.087, 6.016], [4.049, 11.665, 2.51], [3.975, 7.748, 2.159], [9.767, 2.841, 2.154], [12.771, 9.742, 11.041], [7.979, 12.677, 0.314], [4.598, 0.278, 8.382]]}}, "run_times": ["melt and quench on a learned NEP in LAMMPS, and an anneal on PET-MAD-S 1.6, 6 runs (100 atoms): 728 to 749 s each on 4 vCPUs (Intel Xeon).", "r²SCAN+rVV10 relaxation in VASP, 6 runs (100 atoms): 637 to 1,868 s each on 16 vCPUs (AMD EPYC, Intel Xeon).", "r²SCAN response to a field in VASP, 3 runs (100 atoms): 1,366 to 2,094 s each on 16 vCPUs (AMD EPYC, Intel Xeon).", "r²SCAN+rVV10 force constants in VASP, 3 runs (100 atoms): 502 to 652 s each on 16 vCPUs (AMD EPYC).", "r²SCAN+rVV10 elastic constants in VASP, 6 runs (100 atoms): 637 to 1,465 s each on 16 vCPUs (AMD EPYC, Intel Xeon).", "HSE06 levels in VASP, 4 runs (100 atoms): 91 to 178 s each on 16 vCPUs (AMD EPYC, Intel Xeon).", "r²SCAN optical spectrum in VASP, 4 runs (100 atoms): 402 to 771 s each on 16 vCPUs (AMD EPYC, Intel Xeon).", "r²SCAN response to a field in VASP, with no result: 102 s on 16 vCPUs (Intel Xeon)."]}